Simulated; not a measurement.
{"formula": "AuInS", "space_group": "P2_1/c", "property": "Seebeck coefficient against doping and temperature", "of": {"carriers": "holes"}, "method": {"name": "Boltzmann equation at a constant relaxation time, on HSE06's bands with spin–orbit coupling, as our own script fitted them to its levels and r²SCAN's", "program": "The DFT code and BoltzTraP2 26.3.1", "known_error": "In our only tests with gaps over 1 eV in r²SCAN, on three oxides and TiCoSb, whose gaps reach 2.2 eV, it fell short of all 14 measured coefficients, typically by a third."}, "notes": ["BoltzTraP2 interpolated the bands from 568 k-points that symmetry leaves distinct, and misses further points near the edges by about 2 meV.", "Each mass is that of one parabolic band with as many holes and the same conductivity or Seebeck coefficient.", "The values without an axis are for grains of all orientations side by side. In so low a symmetry the axes are the conductivity's principal ones, which are found anew at each doping and temperature.", "While one sign of carrier conducts, the coefficient depends on how the relaxation time changes with energy, and not on its length. The second set of values has scattering in proportion to the density of states, which in doped crystals missed measurements by more, nearly always falling short, and sometimes had the wrong sign.", "Doping only moves the Fermi level in the static crystal's bands, which is crude at 10²¹ per cm³. Phonon drag and polarons are left out, and whether the crystal can be so doped or so heated isn't calculated.", "The remaining notes are on the crystal's structure and ground state.", "The gap in r²SCAN is typically 20 to 30% too narrow, by our tests."], "values": {"net_doping_per_cm3": [1e+18, 1e+19, 1e+20, 1e+21], "seebeck_coefficient_microvolt_per_K": {"300 K": [502, 308, 150, 58], "600 K": [633, 436, 250, 100], "900 K": [696, 500, 306, 131]}, "seebeck_coefficient_with_scattering_by_density_of_states_microvolt_per_K": {"300 K": [424, 231, 69, 12], "600 K": [529, 332, 148, 32], "900 K": [596, 402, 210, 60]}, "seebeck_coefficient_by_axis_microvolt_per_K": {"best conducting": {"300 K": [500, 306, 147, 59], "600 K": [629, 432, 246, 100], "900 K": [695, 498, 305, 132]}, "second": {"300 K": [504, 311, 157, 57], "600 K": [638, 441, 255, 98], "900 K": [697, 501, 306, 126]}, "third": {"300 K": [509, 316, 162, 62], "600 K": [646, 448, 262, 109], "900 K": [698, 515, 321, 148]}}, "conductivity_over_relaxation_time_1e18_per_ohm_m_s": {"300 K": [0.072, 0.72, 6.9, 51], "600 K": [0.062, 0.61, 5.9, 45], "900 K": [0.05, 0.5, 4.8, 39]}, "conductivity_over_relaxation_time_by_axis_1e18_per_ohm_m_s": {"best conducting": {"300 K": [0.14, 1.4, 13, 94], "600 K": [0.12, 1.2, 11, 84], "900 K": [0.094, 0.94, 9.1, 72]}, "second": {"300 K": [0.062, 0.61, 6.0, 49], "600 K": [0.055, 0.55, 5.4, 42], "900 K": [0.046, 0.45, 4.4, 36]}, "third": {"300 K": [0.013, 0.13, 1.3, 11], "600 K": [0.012, 0.12, 1.2, 9.8], "900 K": [0.011, 0.11, 1.0, 8.8]}}, "undoped_seebeck_coefficient_microvolt_per_K": {"900 K": -75}, "undoped_seebeck_coefficient_with_scattering_by_density_of_states_microvolt_per_K": {"900 K": -271}, "undoped_seebeck_coefficient_by_axis_microvolt_per_K": {"best conducting": {"900 K": 279}, "second": {"900 K": -701}, "third": {"900 K": 67}}, "undoped_conductivity_over_relaxation_time_1e18_per_ohm_m_s": {"900 K": 0.0034}, "undoped_conductivity_over_relaxation_time_by_axis_1e18_per_ohm_m_s": {"best conducting": {"900 K": 0.0044}, "second": {"900 K": 0.0031}, "third": {"900 K": 0.0025}}, "undoped_carriers_of_each_sign_per_cm3": {"900 K": 3e+16}, "fermi_level_below_the_valence_band_top_eV": {"300 K": [-0.08, -0.02, 0.07, 0.22], "600 K": [-0.23, -0.11, 0.02, 0.2], "900 K": [-0.42, -0.24, -0.06, 0.17]}, "conductivity_mass_in_electron_masses": {"300 K": [0.39, 0.39, 0.41, 0.55], "600 K": [0.46, 0.46, 0.48, 0.62], "900 K": [0.56, 0.57, 0.58, 0.72]}, "seebeck_mass_in_electron_masses": {"300 K": [1.1, 1.1, 1.3, 2.0], "600 K": [1.5, 1.5, 1.6, 1.8], "900 K": [1.6, 1.6, 1.7, 1.7]}, "highest_power_factor_over_relaxation_time_1e10_W_per_m_K2_s": {"300 K": 20, "600 K": 52, "900 K": 72}, "doping_at_that_power_factor_per_cm3": {"300 K": 4e+20, "600 K": 5e+20, "900 K": 6e+20}, "seebeck_coefficient_at_that_power_factor_microvolt_per_K": {"300 K": 91, "600 K": 144, "900 K": 170}, "with_a_coefficient_of_at_least_100_microvolt_per_K": {"highest_power_factor_over_relaxation_time_1e10_W_per_m_K2_s": {"300 K": 20}, "doping_at_that_power_factor_per_cm3": {"300 K": 3e+20}, "seebeck_coefficient_at_that_power_factor_microvolt_per_K": {"300 K": 101}}, "gap_of_these_bands_eV": 1.37}, "structure": {"cell": {"a": 6.608, "b": 6.419, "c": 7.206, "beta": 114.58}, "sites": [["Au", "4e", 0.2342, 0.2417, 0.2561], ["In", "4e", 0.3674, 0.6139, 0.1963], ["S", "4e", 0.1397, 0.6263, 0.8017]], "relaxed_in": "r²SCAN", "starting_structure": "a calculated one from the Alexandria database"}, "ground_state": {"method": "r²SCAN", "program": "dft", "energy_above_hull_meV_per_atom": 42, "magnetic_order": "none"}, "notes_on_the_results": {"notes": ["The bands are r²SCAN's, corrected by a fit to HSE06's own levels at 51 k-points. Near the edges the fit misses a point that is left out of it by about 8 meV, on average.", "The bands have a gap of 1.37 eV, against a gap of 1.15 eV in r²SCAN with spin–orbit coupling.", "Within 0.3 eV of their top, the valence bands have maxima at a point near k = (0.25, 0, −0.52) (2 valleys), at a point near k = (0.25, 0, 0.02) (2 valleys, 0.07 eV lower), at a point near k = (0.48, 0.33, 0) (2 valleys, 0.12 eV lower) and at a point near k = (0.5, 0.37, 0) (2 valleys, 0.24 eV lower). Here k is in the reciprocal axes of the conventional cell. Valleys with a barrier of under 15 meV between them count as one.", "The undoped values hang on the gap, and the coefficient above all on the assumption that electrons and holes have the same relaxation time. At 900 K they hold only for a perfect crystal, since a real one's defects can outnumber so few carriers. At 300 and 600 K the gap is too wide for the sums to give them.", "The highest power factor is sought among the dopings of 10¹⁷ to 10²¹ per cm³ that give the coefficient the carriers' own sign, and leave the Fermi level within 0.5 eV of the gap. At 300 K its coefficient is under 100 μV/K in size, so the carriers' own conduction of heat would leave a poor thermoelectric."]}, "run_times": {"this_property": ["r²SCAN+SOC single point with band energies, 12 runs (12 atoms, 36 k-points): from 19 s (bands at 7 k-points) to 83 s (bands at 87 k-points) on 16 vCPUs (Intel Xeon), summing to 9.6 min.", "Gaussian-process model of a hybrid's correction to the bands, 4 runs: 2 s each on 4 vCPUs (Intel Xeon), summing to 8 s.", "HSE06+SOC single point with band energies, 4 runs (12 atoms, 20 k-points, light settings): from 1.7 min (bands at 9 k-points) to 2.6 min (bands at 12 k-points) on 32 vCPUs (Intel Xeon), summing to 9.4 min.", "BoltzTraP2, band interpolation and Boltzmann transport (12 atoms, 8 bands, 568 irreducible k-points): 20 s on 4 vCPUs (Intel Xeon).", "BoltzTraP2, band interpolation and search for valleys (12 atoms, 8 bands, 568 irreducible k-points): 17 s on 4 vCPUs (Intel Xeon).", "Together these used 7.6 vCPU-hours."]}}